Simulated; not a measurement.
{"formula": "BaRh2Si2", "space_group": "P2_1/c", "property": "surface energy and work function", "of": {"face": "(1 1 0)", "termination": "Ba, with BaSi at 0.15 Å beneath it as cut"}, "method": {"name": "r²SCAN on a slab", "program": "dft", "known_error": "In our r²SCAN tests, work functions were 0.2 eV too low on average and up to 0.7 (37 faces of 16 crystals), and five elements' mean surface energies within 21% of measurement; compounds' are untested."}, "notes": ["The surface stress is rough: in our test on one face of a metal, it went from 0.8 to 1.9 N/m with the mesh and the thickness.", "The cut breaks 15.0 Ba–Si (3.37 to 3.71 Å), 10.0 Ba–Rh (3.52 to 3.69 Å), 5.0 Rh–Si (2.33 to 2.39 Å), 1.3 Ba–Ba (4.05 Å), 1.3 Rh–Rh (2.92 Å) and 1.3 Si–Si (2.53 Å) bonds per nm², for the two new faces together.", "The slab is bare and stoichiometric. A learned potential (PET-OMat) chose its cut and starting positions, from which r²SCAN relaxed it. A reconstruction may have been missed, and no other thickness was tried."], "caution": "The crystal's structure or ground state is in some doubt; see the notes after the results.", "values": {"surface_energy_J_per_m2": 1.02, "work_function_eV": 2.54, "tensile_surface_stress_averaged_over_directions_N_per_m": 0.3, "outer_atoms_move_out_from_slab_middle_A": {"Ba": 0.05}}, "structure": {"cell": {"a": 7.927, "b": 6.72, "c": 7.679, "beta": 91.36}, "sites": [["Ba", "4e", 0.2358, 0.1152, 0.4953], ["Rh", "4e", 0.1391, 0.668, 0.6717], ["Rh", "4e", 0.3785, 0.6032, 0.386], ["Si", "4e", 0.0749, 0.5781, 0.3731], ["Si", "4e", 0.4358, 0.6507, 0.6847]], "relaxed_in": "r²SCAN", "starting_structure": "a calculated one from the Materials Project", "slab": {"atoms": 40, "thickness_A": 10.3, "surface_cell": {"a": 7.68, "b": 10.39, "gamma": 91.0}}}, "ground_state": {"method": "r²SCAN", "program": "dft", "energy_above_hull_meV_per_atom": 0, "magnetic_order": "none"}, "notes_on_the_results": {"notes": ["The remaining notes are on the crystal's structure and ground state.", "Learned potentials relaxed some other structures of this formula and put them higher, and DFT didn't calculate them, so one may still be lower."]}, "run_times": {"this_property": ["The learned potential PET-OMat, first guess at the structure, which DFT may not use (20 atoms): 10 s on 4 vCPUs (AMD EPYC).", "The learned potential PET-OMat, screening and relaxations of candidate slabs, 3 runs (at most 112 atoms): from 74 s (1 face) to 4.4 min (15 faces) on 16 vCPUs (AMD EPYC), summing to 7.0 min.", "r²SCAN relaxation in a fixed cell, 4 runs (40 atoms, cell with vacuum): from 55 s (30 k-points, 5 steps) to 79 s (30 k-points, 7 steps) on 16 vCPUs (AMD EPYC), summing to 4.6 min.", "r²SCAN single point, 7 runs: from 42 s (20 atoms, 567 k-points) to 81 s (20 atoms, 624 k-points) on 16 vCPUs (AMD EPYC), summing to 7.7 min.", "Together these used 5.2 vCPU-hours.", "These runs were for 4 cuts of its faces together."]}}